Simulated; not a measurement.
{"formula": "C14H18N12NiO8", "space_group": "P-1", "property": "electric field gradients and quadrupole couplings", "method": {"name": "r²SCAN+rVV10", "program": "our DFT code", "known_error": "In our tests on 74 crystals, none a known magnet or with a U, 83 quadrupole couplings lay typically 10% from the measured ones, but small ones can be far off, and in four salts with nearly degenerate d orbitals Fe's Mössbauer splittings were mostly 1.6 to 3 times too large."}, "notes": ["The gradients are for atoms at rest. Vzz is the tensor's principal value of largest size. A coupling is the size of eQVzz/h, for the isotope's tabulated quadrupole moment Q (Stone, IAEA, INDC(NDS)-0833, 2021). A site's number counts its element's sites in the structure's order.", "The gradient at Ni is less sure than the known error says. In our repeats of gradients over 0.3 × 10²¹ V/m² that passed our other checks, our DFT code's and VASP's sizes differed by over a quarter at 17 of 48 sites of Ni and 12 of 44 of Ir, against 4% of all others.", "The gradients are those of the magnetic state, whose order, uneven filling of the orbitals or slight distortion can give a site a gradient or an asymmetry that the structure's symmetry forbids. Where it makes a site's atoms differ, the largest is given. An NQR line leaves out the hyperfine field of that order, which would split it.", "Our tests had no ²H, and no ¹⁴N in a molecule. Where water or a CH₃, NH₃ or NH₄ group turns, a measured coupling is an average, and can be far smaller.", "The remaining notes are on the crystal's structure and ground state.", "Without a U, the gap in r²SCAN+rVV10 of a compound with moments on an open d shell can be several times too narrow.", "r²SCAN+rVV10 can choose the wrong magnetic order, or give one to a crystal that really has none."], "caution": "Some of these results are doubtful; see the notes after them.", "values": {"sites": {"Ni": {"Vzz_1e21_V_per_m2": 2.13, "asymmetry": 0.23, "isotope": "61Ni", "quadrupole_coupling_size_MHz": 8.33, "highest_NQR_line_MHz": 4.2}, "C1": {"Vzz_1e21_V_per_m2": 2.86, "asymmetry": 0.8}, "C2": {"Vzz_1e21_V_per_m2": 3.09, "asymmetry": 0.59}, "C3": {"Vzz_1e21_V_per_m2": 3.14, "asymmetry": 0.79}, "C4": {"Vzz_1e21_V_per_m2": 2.38, "asymmetry": 0.48}, "C5": {"Vzz_1e21_V_per_m2": -1.58, "asymmetry": 0.43}, "C6": {"Vzz_1e21_V_per_m2": 3.6, "asymmetry": 0.21}, "C7": {"Vzz_1e21_V_per_m2": 4.19, "asymmetry": 0.31}, "O1": {"Vzz_1e21_V_per_m2": -11.1, "asymmetry": 0.82, "isotope": "17O", "quadrupole_coupling_size_MHz": 6.9, "highest_NQR_line_MHz": 1.88}, "O2": {"Vzz_1e21_V_per_m2": -12.4, "asymmetry": 0.56, "isotope": "17O", "quadrupole_coupling_size_MHz": 7.68, "highest_NQR_line_MHz": 2.19}, "O3": {"Vzz_1e21_V_per_m2": -11.1, "asymmetry": 0.84, "isotope": "17O", "quadrupole_coupling_size_MHz": 6.89, "highest_NQR_line_MHz": 1.87}, "O4": {"Vzz_1e21_V_per_m2": -13.8, "asymmetry": 0.82, "isotope": "17O", "quadrupole_coupling_size_MHz": 8.53, "highest_NQR_line_MHz": 2.32}, "N1": {"Vzz_1e21_V_per_m2": -7.94, "asymmetry": 0.44, "Vzz_axis": "at 58° to its shortest bond (to C)", "isotope": "14N", "quadrupole_coupling_size_MHz": 3.92, "highest_NQR_line_MHz": 3.38}, "N2": {"Vzz_1e21_V_per_m2": -10.6, "asymmetry": 0.44, "Vzz_axis": "at 57° to its shortest bond (to C)", "isotope": "14N", "quadrupole_coupling_size_MHz": 5.24, "highest_NQR_line_MHz": 4.5}, "N3": {"Vzz_1e21_V_per_m2": -9.39, "asymmetry": 0.43, "Vzz_axis": "at 67° to its shortest bond (to N)", "isotope": "14N", "quadrupole_coupling_size_MHz": 4.64, "highest_NQR_line_MHz": 3.98}, "N4": {"Vzz_1e21_V_per_m2": -8.87, "asymmetry": 0.3, "Vzz_axis": "along c", "isotope": "14N", "quadrupole_coupling_size_MHz": 4.38, "highest_NQR_line_MHz": 3.61}, "N5": {"Vzz_1e21_V_per_m2": -5.25, "asymmetry": 0.86, "Vzz_axis": "at 89° to its shortest bond (to N)", "isotope": "14N", "quadrupole_coupling_size_MHz": 2.59, "highest_NQR_line_MHz": 2.5}, "N6": {"Vzz_1e21_V_per_m2": -8.97, "asymmetry": 0.59, "Vzz_axis": "at 47° to its shortest bond (to N)", "isotope": "14N", "quadrupole_coupling_size_MHz": 4.43, "highest_NQR_line_MHz": 3.98}, "H1": {"Vzz_1e21_V_per_m2": 3.18, "asymmetry": 0.09, "isotope": "2H", "quadrupole_coupling_size_MHz": 0.22, "highest_NQR_line_MHz": 0.17}, "H2": {"Vzz_1e21_V_per_m2": 2.86, "asymmetry": 0.07, "isotope": "2H", "quadrupole_coupling_size_MHz": 0.197, "highest_NQR_line_MHz": 0.152}, "H3": {"Vzz_1e21_V_per_m2": 2.78, "asymmetry": 0.07, "isotope": "2H", "quadrupole_coupling_size_MHz": 0.192, "highest_NQR_line_MHz": 0.147}, "H4": {"Vzz_1e21_V_per_m2": 2.65, "asymmetry": 0.12, "isotope": "2H", "quadrupole_coupling_size_MHz": 0.183, "highest_NQR_line_MHz": 0.143}, "H5": {"Vzz_1e21_V_per_m2": 2.71, "asymmetry": 0.07, "isotope": "2H", "quadrupole_coupling_size_MHz": 0.187, "highest_NQR_line_MHz": 0.144}, "H6": {"Vzz_1e21_V_per_m2": 3.74, "asymmetry": 0.11, "isotope": "2H", "quadrupole_coupling_size_MHz": 0.259, "highest_NQR_line_MHz": 0.201}, "H7": {"Vzz_1e21_V_per_m2": 3.8, "asymmetry": 0.11, "isotope": "2H", "quadrupole_coupling_size_MHz": 0.263, "highest_NQR_line_MHz": 0.204}, "H8": {"Vzz_1e21_V_per_m2": 2.68, "asymmetry": 0.08, "isotope": "2H", "quadrupole_coupling_size_MHz": 0.185, "highest_NQR_line_MHz": 0.143}, "H9": {"Vzz_1e21_V_per_m2": 2.69, "asymmetry": 0.09, "isotope": "2H", "quadrupole_coupling_size_MHz": 0.186, "highest_NQR_line_MHz": 0.144}}}, "structure": {"cell": {"a": 7.37, "b": 8.361, "c": 8.564, "alpha": 73.66, "beta": 84.05, "gamma": 88.18}, "sites": [["Ni", "1a", 0, 0, 0], ["C", "2i", 0.014, 0.8676, 0.3616], ["C", "2i", 0.0636, 0.7627, 0.5078], ["C", "2i", 0.1676, 0.7005, 0.2231], ["C", "2i", 0.2123, 0.5942, 0.3716], ["C", "2i", 0.307, 0.438, 0.3763], ["C", "2i", 0.3274, 0.8611, 0.84], ["C", "2i", 0.4707, 0.1146, 0.2214], ["O", "2i", 0.0898, 0.1943, 0.0722], ["O", "2i", 0.2483, 0.7333, 0.8326], ["O", "2i", 0.2596, 0.9764, 0.8959], ["O", "2i", 0.317, 0.3864, 0.8456], ["N", "2i", 0.0678, 0.837, 0.2189], ["N", "2i", 0.1624, 0.6258, 0.5142], ["N", "2i", 0.332, 0.3756, 0.2488], ["N", "2i", 0.3666, 0.3331, 0.5123], ["N", "2i", 0.4068, 0.2301, 0.3132], ["N", "2i", 0.4308, 0.2019, 0.4702], ["H", "2i", -0.0229, 0.2512, 0.1001], ["H", "2i", 0.0728, 0.0248, 0.6425], ["H", "2i", 0.0192, 0.7869, 0.6238], ["H", "2i", 0.1685, 0.2742, -0.0155], ["H", "2i", 0.2108, 0.6729, 0.1088], ["H", "2i", 0.3217, 0.3711, 0.7367], ["H", "2i", 0.3031, 0.5058, 0.8304], ["H", "2i", 0.3905, 0.1344, 0.1178], ["H", "2i", 0.4503, -0.0112, 0.3017]], "relaxed_in": "r²SCAN+rVV10", "starting_structure": "a measured one from the Crystallography Open Database"}, "ground_state": {"method": "r²SCAN+rVV10", "program": "our DFT code", "energy_above_hull_meV_per_atom": 232, "magnetic_order": "ferromagnetic", "kind_of_order_is_decided_in_this_method": false}, "notes_on_the_results": {"notes": ["By Löwdin's projections, N2's p orbital along the axis of Vzz holds 1.62 electrons, and the two across it 1.11 each on average; N3's p orbital along the axis of Vzz holds 1.54 electrons, and the two across it 1.09 each on average; N6's p orbital along the axis of Vzz holds 1.47 electrons, and the two across it 1.06 each on average. These counts move charge from anions to cations, so they compare only between sites with like neighbours, and to about 0.03 electron. In our tests such counts followed large changes of a gradient, but not always those of about 10%.", "Where the asymmetry is near 1, Vzz's sign and axis say little.", "The remaining notes are on the crystal's structure and ground state.", "Its volume ends 8% smaller and its cell's c ends 6% shorter than in the measured structure from which it began. The calculation leaves out thermal and zero-point expansion.", "The magnetic order is undecided, since the lowest states are too close to rank with confidence. The spins lie 7.4 Å or more apart and hardly couple, so they would be paramagnetic at all but the lowest temperatures."]}, "run_times": {"this_property": ["Our DFT code, r²SCAN+rVV10 single point with electric field gradients (53 atoms, 90 k-points, spin-polarised): 83 s on 16 vCPUs (AMD EPYC).", "Our DFT code, r²SCAN+rVV10 single point (53 atoms, 90 k-points, spin-polarised): 1.7 min on 16 vCPUs (AMD EPYC).", "Together these used 49 vCPU-minutes."]}}